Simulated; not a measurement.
{"formula": "BaCdCoF6", "space_group": "P-31c", "property": "relaxed structure and formation energy", "method": {"name": "r²SCAN+U (U = 2.3 eV on Co)", "program": "dft", "known_error": "On oxides and halides with a U in our tests, it missed measured formation enthalpies by 0.03 eV per atom and volumes by 1% on average. Its competing phases and elements may have used any of our builds. Put on one zero, their energies agreed within 0.13 meV per atom in nine of ten, but about one magnetic run in fifty ended in another state."}, "notes": ["A learned potential took the relaxation's first steps, and DFT finished it. No distortion of lower symmetry was looked for, except any that an order of spins or orbitals brings, so the crystal may be unstable against one.", "The hull is built from a list of measured and predicted phases of these elements, in the same method. Most of those were relaxed by a learned potential and then loosely by DFT, which in a few left the potential's cell as it was.", "The energies of the metals with a U, and of O₂, F₂ and Cl₂, each have a shift that is fitted to measured formation enthalpies.", "In our tests on fluorides of Cr and Co, the method favoured the metal's higher valence by about 0.2 eV per metal atom, which bears on the energy above the hull.", "The formation energy is relative to bcc Ba, hcp Cd, Co's fitted energy and F₂'s fitted energy.", "Our list of phases has no other structure of this formula, so none was compared.", "In our tests on five chlorides and bromides, the gap in r²SCAN with a U was up to 1.5 eV too narrow. We have tested no fluoride, whose gap may be several eV too narrow.", "r²SCAN+U can choose the wrong magnetic order, or give one to a crystal that really has none."], "caution": "Some of these results are doubtful; see the notes after them.", "values": {"formation_energy_eV_per_atom": -2.981, "energy_above_hull_meV_per_atom": 52, "band_gap_eV": 3.44, "gap_is_direct": false, "least_direct_gap_eV": 3.53, "density_g_per_cm3": 4.61, "volume_Å3_per_atom": 16.93, "magnetic_order": "ferromagnetic", "kind_of_order_is_decided_in_this_method": false, "net_moment_μB_per_formula_unit": 3.0, "dimensions_of_bonding": 3, "is_polar": false, "nearest_neighbours_Å": {"Co–F": 2.05, "Cd–F": 2.23, "Ba–F": 2.61}, "neighbours": {"Ba": "6 F at 2.61 Å [BaF₆ octahedron, angles 87 to 93°]", "Cd": "6 F at 2.23 Å [CdF₆ octahedron, angles 76 to 96°]", "Co": "6 F at 2.05 Å [CoF₆ octahedron, angles 84 to 92°]", "F": "1 Co at 2.05 Å, 1 Cd at 2.23 Å (Co–F–Cd 100°) and 1 Ba at 2.61 Å"}, "shortest_distances_of_other_pairs_Å": {"Cd–Co": 3.27}, "lowest_mixture_of_other_formulas": [{"formula": "Ba2Co3F10", "space_group": "C2/m", "share_of_atoms": 0.556, "formation_energy_eV_per_atom": -3.114, "structure_is_from": "Alexandria"}, {"formula": "CdF2", "space_group": "Fm-3m", "share_of_atoms": 0.333, "formation_energy_eV_per_atom": -2.509, "structure_is_from": "the Materials Project"}, {"formula": "BaF2", "space_group": "Fm-3m", "share_of_atoms": 0.111, "formation_energy_eV_per_atom": -4.197, "structure_is_from": "the Materials Project"}], "energy_above_that_mixture_meV_per_atom": 52}, "structure": {"cell": {"a": 5.664, "c": 10.966}, "sites": [["Ba", "2b", 0, 0, 0], ["Cd", "2c", "1/3", "2/3", 0.25], ["Co", "2d", "2/3", "1/3", 0.25], ["F", "12i", 0.0237, 0.3762, 0.6457]], "relaxed_in": "r²SCAN+U (U = 2.3 eV on Co)", "before_relaxation": {"source": "a calculated one from the Alexandria database", "space_group": "P-31c", "cell": {"a": 5.748, "c": 11.068}, "sites": [["Ba", "2b", 0, 0, 0], ["Cd", "2c", "1/3", "2/3", 0.25], ["Co", "2d", "2/3", "1/3", 0.25], ["F", "12i", 0.0254, 0.3774, 0.6453]]}}, "notes_on_the_results": {"notes": ["The lowest orders that were compared lie within 1 meV per magnetic atom of each other, so in this method the crystal would order only below about 10 K, if at all, unless other pairs of spins couple more strongly.", "Through its 6 F, Ba shares corners with 6 Cd and 6 Co. Through its 6 F, Cd shares edges with 3 Co, and corners with 6 Ba. Through its 6 F, Co shares edges with 3 Cd, and corners with 6 Ba.", "The magnetic order is undecided, since the lowest states are too close to rank with confidence.", "Occupations of the d shells' natural orbitals, out of 1 for each spin, with U = 2.3 eV on Co: Co, majority 1.00 × 5 and minority 1.00 × 2, 0.09 × 2, 0.03.", "The electrons with a U may settle in several states, and this is the lowest that a search found in this cell.", "The band gap runs from the top of the valence bands at a point near k = (0.66, −0.33, 0.14) in the minority spin to the bottom of the conduction bands at Γ in the other. The least direct gap within one spin lies at Γ. Here k is in the reciprocal axes of the conventional cell."]}, "run_times": {"relaxation_and_ground_state": ["The learned potential PET-OMat, first guess at the structure, which DFT may not use (18 atoms): 8 s on 4 vCPUs (Intel Xeon).", "r²SCAN+U single point, 8 runs (18 atoms, spin-polarised): from 24 s to 49 s (both of those: 48 k-points) on 4 vCPUs (Intel Xeon), summing to 4.5 min.", "r²SCAN+U single point, 6 runs (spin-polarised): from 9 s to 16 s (both of those: 18 atoms, 196 k-points) on 16 vCPUs, summing to 79 s.", "r²SCAN+U search for the lowest filling of the orbitals, 2 runs (18 atoms, 12 k-points, spin-polarised, light settings): 33 s to 2.2 min each on 4 vCPUs (Intel Xeon).", "r²SCAN+U relaxation (18 atoms, 48 k-points, spin-polarised, 5 steps): 9 s on 16 vCPUs (AMD EPYC).", "r²SCAN+U single point (18 atoms, 48 k-points, light settings): 25 s on 4 vCPUs (Intel Xeon).", "r²SCAN+U single point with band energies, 2 runs (18 atoms, 196 k-points, spin-polarised): 14 s (bands at 21 k-points) and 15 s (bands at 37 k-points) on 16 vCPUs (AMD EPYC).", "Together these used 62 vCPU-minutes."]}}